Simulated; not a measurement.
{"formula": "La3RhAg", "space_group": "P-1", "property": "electric field gradients and quadrupole couplings", "method": {"name": "r²SCAN", "program": "dft", "known_error": "In our tests on 74 crystals, 83 quadrupole couplings of various elements lay typically 10% from the measured ones, and within 25% four times in five, though small ones can be far off."}, "notes": ["The gradients are for atoms at rest. Vzz is the tensor's principal value of largest size. A coupling is the size of eQVzz/h, for the isotope's tabulated quadrupole moment Q (Stone, IAEA, INDC(NDS)-0833, 2021). A site's number counts its element's sites in the structure's order."], "caution": "Some of these results are doubtful; see the notes after them.", "values": {"sites": {"La1": {"Vzz_1e21_V_per_m2": 6.34, "asymmetry": 0.58, "Vzz_axis": "at 35° to its shortest bond (to Rh)", "isotope": "139La", "quadrupole_coupling_size_MHz": 31.6, "highest_NQR_line_MHz": 6.53}, "La2": {"Vzz_1e21_V_per_m2": 6.69, "asymmetry": 0.38, "Vzz_axis": "at 82° to its shortest bond (to Rh)", "isotope": "139La", "quadrupole_coupling_size_MHz": 33.3, "highest_NQR_line_MHz": 7.03}, "La3": {"Vzz_1e21_V_per_m2": -10.1, "asymmetry": 0.45, "Vzz_axis": "at 84° to its shortest bond (to Rh)", "isotope": "139La", "quadrupole_coupling_size_MHz": 50.1, "highest_NQR_line_MHz": 10.5}, "Rh": {"Vzz_1e21_V_per_m2": 12.2, "asymmetry": 0.93}, "Ag": {"Vzz_1e21_V_per_m2": 3.84, "asymmetry": 0.67}}}, "structure": {"cell": {"a": 5.891, "b": 6.962, "c": 8.609, "alpha": 100.31, "beta": 103.86, "gamma": 115.6}, "sites": [["La", "2i", 0.0578, 0.1993, 0.3299], ["La", "2i", 0.2921, 0.8385, 0.1276], ["La", "2i", 0.3519, 0.472, 0.768], ["Rh", "2i", 0.2381, 0.1614, 0.9662], ["Ag", "2i", 0.3599, 0.7618, 0.4865]], "relaxed_in": "r²SCAN", "starting_structure": "a calculated one from the Alexandria database"}, "ground_state": {"method": "r²SCAN", "program": "dft", "energy_above_hull_meV_per_atom": 39, "magnetic_order": "none"}, "notes_on_the_results": {"notes": ["At Rh and Ag, a coarser mesh of k-points may change the gradient by up to a quarter, or by 0.04 × 10²¹ V/m² where it is small.", "Where the asymmetry is near 1, Vzz's sign and axis say little.", "The remaining notes are on the crystal's structure and ground state.", "Another structure of this formula, one built by analogy with a form of La₃RhSn, in space group Pnma, lies 32 meV per atom below the crystal."]}, "run_times": {"this_property": ["r²SCAN single point with electric field gradients, 2 runs (10 atoms): 53 s (1,456 k-points) and 1.7 min (693 k-points) on 16 vCPUs."]}}